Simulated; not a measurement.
{"formula": "Sr4AgSn8", "space_group": "Pmm2", "property": "electric field gradients and quadrupole couplings", "method": {"name": "r²SCAN", "program": "dft", "known_error": "In our tests on 74 crystals, 83 quadrupole couplings of various elements lay typically 10% from the measured ones, and within 25% four times in five, though small ones can be far off."}, "notes": ["The gradients are for atoms at rest. Vzz is the tensor's principal value of largest size. A coupling is the size of eQVzz/h, for the isotope's tabulated quadrupole moment Q (Stone, IAEA, INDC(NDS)-0833, 2021). A site's number counts its element's sites in the structure's order.", "Spin–orbit coupling is left out, which can move the gradients at and beside Sn. In our tests it moved some heavy elements' by next to nothing, and Bi's in Bi₂Se₃ by over half."], "caution": "Some of these results are doubtful; see the notes after them.", "values": {"sites": {"Sr1": {"Vzz_1e21_V_per_m2": -1.44, "asymmetry": 0.41, "Vzz_axis": "along a", "isotope": "87Sr", "quadrupole_coupling_size_MHz": 10.6, "highest_NQR_line_MHz": 1.75}, "Sr2": {"Vzz_1e21_V_per_m2": 1.56, "asymmetry": 0.21, "Vzz_axis": "along b", "isotope": "87Sr", "quadrupole_coupling_size_MHz": 11.5, "highest_NQR_line_MHz": 1.91}, "Sr3": {"Vzz_1e21_V_per_m2": 1.36, "asymmetry": 0.24, "Vzz_axis": "along b", "isotope": "87Sr", "quadrupole_coupling_size_MHz": 10.0, "highest_NQR_line_MHz": 1.66}, "Sr4": {"Vzz_1e21_V_per_m2": -1.92, "asymmetry": 0.98, "isotope": "87Sr", "quadrupole_coupling_size_MHz": 14.1, "highest_NQR_line_MHz": 2.16}, "Ag": {"Vzz_1e21_V_per_m2": -3.68, "asymmetry": 0.18}, "Sn1": {"Vzz_1e21_V_per_m2": -15.4, "asymmetry": 0.08}, "Sn2": {"Vzz_1e21_V_per_m2": 1.1, "asymmetry": 0.19}, "Sn3": {"Vzz_1e21_V_per_m2": -1.49, "asymmetry": 0.74}, "Sn4": {"Vzz_1e21_V_per_m2": -16.5, "asymmetry": 0.42}, "Sn5": {"Vzz_1e21_V_per_m2": 3.68, "asymmetry": 0.7}, "Sn6": {"Vzz_1e21_V_per_m2": -16.0, "asymmetry": 0.39}, "Sn7": {"Vzz_1e21_V_per_m2": -1.84, "asymmetry": 0.67}, "Sn8": {"Vzz_1e21_V_per_m2": -15.1, "asymmetry": 0.06}}}, "structure": {"cell": {"a": 4.465, "b": 4.424, "c": 20.687}, "sites": [["Sr", "1a", 0, 0, 0], ["Sr", "1b", 0, 0.5, 0.4939], ["Sr", "1c", 0.5, 0, 0.2174], ["Sr", "1d", 0.5, 0.5, 0.7136], ["Ag", "1a", 0, 0, 0.7752], ["Sn", "1a", 0, 0, 0.3581], ["Sn", "1a", 0, 0, 0.6433], ["Sn", "1b", 0, 0.5, 0.1509], ["Sn", "1b", 0, 0.5, 0.8658], ["Sn", "1c", 0.5, 0, 0.561], ["Sn", "1c", 0.5, 0, 0.8626], ["Sn", "1d", 0.5, 0.5, 0.0662], ["Sn", "1d", 0.5, 0.5, 0.3543]], "relaxed_in": "r²SCAN", "starting_structure": "a calculated one from the Alexandria database"}, "ground_state": {"method": "r²SCAN", "program": "dft", "energy_above_hull_meV_per_atom": 116, "magnetic_order": "none"}, "notes_on_the_results": {"notes": ["At Sr2, a coarser mesh of k-points changes the gradient by 6%.", "At Ag, Sn1, Sn2, Sn3, Sn4, Sn5, Sn6, Sn7 and Sn8, a coarser mesh of k-points may change the gradient by up to a quarter, or by 0.04 × 10²¹ V/m² where it is small.", "Where the asymmetry is near 1, Vzz's sign and axis say little."]}, "run_times": {"this_property": ["r²SCAN single point with electric field gradients, 2 runs (13 atoms): 17 s (216 k-points) and 26 s (448 k-points) on 16 vCPUs (AMD EPYC)."]}}